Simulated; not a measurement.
{"formula": "CaPdSn", "space_group": "Pnma", "property": "band gap", "method": {"name": "HSE06, without phonons or spin–orbit coupling", "program": "dft", "known_error": "In our tests HSE06 closed several narrow gaps, of up to 0.3 eV, and an optical one of 0.75 eV. A zero can also be false where the real crystal has a lower symmetry."}, "caution": "The crystal's structure or ground state is in some doubt; see the notes after the results.", "structure": {"cell": {"a": 7.36, "b": 4.637, "c": 7.967}, "sites": [["Ca", "4c", 0.0192, 0.25, 0.1884], ["Pd", "4c", 0.2933, 0.25, 0.8961], ["Sn", "4c", 0.1699, 0.25, 0.575]], "relaxed_in": "r²SCAN", "starting_structure": "a calculated one from the Materials Project"}, "values": {"band_gap_eV": 0.0, "band_gap_with_spin_orbit_eV": null}, "ground_state": {"method": "r²SCAN", "program": "dft", "energy_above_hull_meV_per_atom": 0, "band_gap_eV": 0.0, "band_gap_with_spin_orbit_eV": 0.0, "magnetic_order": "none"}, "notes_on_the_results": {"notes": ["HSE06 with spin–orbit coupling wasn't run, since so plain a metal would have no gap with it either.", "The remaining notes are on the crystal's structure and ground state.", "Learned potentials relaxed some other structures of this formula and put them higher, and DFT didn't calculate them, so one may still be lower."]}, "run_times": {"this_property": ["HSE06 single point with band energies (12 atoms, 54 k-points, bands at 7 k-points): 2.5 min on 16 vCPUs (AMD EPYC)."]}}